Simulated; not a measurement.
{"formula": "Nd3EuO4Cl4", "space_group": "Pmm2", "property": "refractive index and optical absorption", "method": {"name": "r²SCAN by independent particles, moved to HSE06's gap, without excitons, local fields, phonons or spin–orbit coupling", "program": "our DFT code", "known_error": "We have no test on magnets or with 4f electrons held in the core, and in our tests on 54 other crystals with direct gaps over 1.2 eV, it missed the refractive index measured below the gap by 3% on average."}, "notes": ["Spin–orbit coupling, which is left out, splits a partly filled f shell, and may change the gap and this spectrum markedly.", "Spin–orbit coupling, which is left out, may lower the onsets.", "The onsets share the error of HSE06's gap. We have no test on trivalent europium, whose empty 4f level may set the gap, and in our tests on three chalcogenides of divalent europium, whose gaps start from 4f levels, HSE06 was 1 to 1.5 eV narrower than the measured gap.", "Coordinates of k are in the reciprocal axes of the conventional cell.", "The remaining notes are on the crystal's structure and ground state.", "Nd is calculated as trivalent, with its 4f electrons held in the core, so their moment and levels are left out. Its PAW file is pslibrary's, regenerated with an added f projector that was set by agreement with VASP.", "r²SCAN puts Eu's filled 4f levels too high, which narrows the gap of a compound of divalent Eu or closes it, and its volume can be 5% too small. It also binds trivalent Eu too weakly, by about 0.6 eV for each Eu atom beyond its usual error, in our test against measurement.", "Beside the open 4f shell of trivalent Ce, Eu or Yb, the gap in r²SCAN usually opens at the 4f levels, and was 4 to 8 times too narrow in our tests on five oxides.", "r²SCAN can choose the wrong magnetic order, or give one to a crystal that really has none."], "caution": "Some of these results are doubtful; see the notes after them.", "structure": {"cell": {"a": 4.023, "b": 8.042, "c": 6.829}, "sites": [["Nd", "1a", 0, 0, 0], ["Nd", "2h", 0.5, 0.2509, 0.3514], ["Eu", "1b", 0, 0.5, 0.0074], ["O", "1c", 0.5, 0, 0.1761], ["O", "1d", 0.5, 0.5, 0.1742], ["O", "2g", 0, 0.2534, 0.175], ["Cl", "1a", 0, 0, 0.5452], ["Cl", "1b", 0, 0.5, 0.5481], ["Cl", "2h", 0.5, 0.2494, 0.8051]], "relaxed_in": "r²SCAN", "starting_structure": "a calculated one, made by putting other elements into a structure from the Materials Project or the Crystallography Open Database and relaxing it with the learned potential PET-OMat"}, "values": {"refractive_index_at_long_wavelengths": 1.93, "electronic_permittivity": 3.74, "refractive_index_at_589_nm": 1.98, "refractive_index_at_589_nm_by_polarisation": {"along a": 2.04, "along b": 1.99, "along c": 1.92}, "birefringence_at_long_wavelengths": 0.079, "birefringence_at_589_nm": 0.118, "abbe_number": 16, "onset_of_direct_absorption_at_1_per_μm_eV": 2.86, "onset_above_band_gap_eV": 0.0, "onset_of_direct_absorption_at_10_per_μm_eV": 3.04, "direct_absorption_at_589_nm_per_μm": 0, "efficiency_of_an_ideal_solar_cell_0.5_μm_thick_by_direct_absorption_percent": 6.2}, "ground_state": {"method": "r²SCAN", "program": "our DFT code", "energy_above_hull_meV_per_atom": 3, "magnetic_order_without_the_4f_moments_of_Nd": "ferromagnetic", "kind_of_order_is_decided_in_this_method": false}, "notes_on_the_results": {"notes": ["Every transition is moved up by 2.43 eV, which makes the least direct gap 2.86 eV, as in HSE06. That is also its band gap.", "The transition across r²SCAN's least direct gap, at the zone-boundary point k = (0, 0.5, 0.5), is forbidden or nearly so: its Kane energy 2|p|²/m is under 0.01 eV. No transition at that point up to 3.0 eV higher has a mean Kane energy of 1 eV.", "Some polarisation reaches 1 per μm at 2.86 eV, and at 3.03 eV all of them do, a spread of 0.18 eV. By axis, it is first reached at 2.86 eV along a, 2.86 eV along b and 3.03 eV along c.", "Up to 10 eV, the mean ε₂, smoothed by 0.1 eV, has a peak of 0.88 at 3.0 eV.", "Sunlight (AM1.5G) offers 2.7 mA/cm² above the band gap of 2.86 eV, of which a film 500 nm thick on a mirror, with no reflection at its front, absorbs 2.6. With only the radiative loss of a perfect absorber with that gap, a film's efficiency would be 6.2%. That is as uncertain as the absorption near the edge.", "The shift exceeds the gap that it corrects, so the strength of the absorption near the edge is uncertain. Where that absorption is strong, the index is uncertain too, even at long wavelengths. In a magnet one shift for all transitions is crude, and those within an ion's own shell, which colour many such crystals, are missing. The 4f electrons of Nd are held in the core, so every transition from or to them is missing, and the real crystal can absorb light below these onsets. r²SCAN misplaces the f levels of Eu, so the transitions from or to them are unreliable.", "The remaining notes are on the crystal's structure and ground state.", "Its Eu has a moment of about 6 μB, which marks it as trivalent, or nearly so. The real trivalent ion has no moment in its ground state, since its orbital moment, which is left out here, cancels its spin. r²SCAN also puts its one empty majority-spin 4f level at or just above the Fermi level, which closes any real gap or makes it far too narrow.", "The magnetic order is undecided, since the lowest states are too close to rank with confidence."]}, "run_times": {"this_property": ["Our DFT code, HSE06 single point with band energies (12 atoms, 45 k-points, bands at 7 k-points, spin-polarised): 6.2 min on 16 vCPUs (Intel Xeon).", "Our DFT code, r²SCAN single point with independent-particle optics (12 atoms, 200 k-points, 100-point k-mesh for the optics, 125 bands, k·p interpolation between the k-points, spin-polarised): 87 s on 16 vCPUs (Intel Xeon).", "Our DFT code, r²SCAN single point with independent-particle optics (12 atoms, 200 k-points, 1 k-point for the optics, 42 empty bands, spin-polarised): 2.2 min on 16 vCPUs (Intel Xeon).", "Together these used 2.6 vCPU-hours."]}}